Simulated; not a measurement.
{"formula": "Ni3TiS4", "space_group": "P-43m", "property": "magnetic moments under pressure", "method": {"name": "r²SCAN, from cells of slightly less and more volume with the shape and atoms relaxed, at 0 K", "program": "dft", "known_error": "In our tests of r²SCAN on three strongly magnetic metals, the net moment's fall with pressure was within 12% of the measured one in two of them, but three times too small in YFe₂, and in 29 crystals whose d ln m/d ln V was 1 or more, another meta-GGA found no magnetic order in half, and typically differed by a factor of two in the rest."}, "notes": ["The remaining notes are on the crystal's structure and ground state.", "Without a U, r²SCAN can turn an insulating sulfide or selenide with moments into a metal, as r²SCAN did GaV₄S₈ in our tests, though most such metals had no gap in HSE06 either.", "r²SCAN can give a metal moments that are too large, or that the real one lacks, and can choose the wrong order."], "caution": "Some of these results are doubtful; see the notes after them.", "structure": {"cell": {"a": 5.306}, "sites": [["Ni", "3c", 0, 0.5, 0.5], ["Ti", "1b", 0.5, 0.5, 0.5], ["S", "4e", 0.2537, 0.2537, 0.2537]], "relaxed_in": "r²SCAN", "starting_structure": "a calculated one from the Alexandria database"}, "values": {"log_moment_slope_with_log_volume": 1.48, "hydrostatic_bulk_modulus_GPa": 40.8}, "ground_state": {"method": "r²SCAN", "program": "dft", "energy_above_hull_meV_per_atom": 115, "magnetic_order": "antiferromagnetic"}, "notes_on_the_results": {"notes": ["With 2% less and more volume (steps of 0.02 in ln V), and the shape and atoms relaxed, in the same magnetic order, the pressure changes by +0.85 and −0.78 GPa, which is a bulk modulus of 40.8 GPa.", "The integral of the spin density's size, which is 0.42 μB per atom, changes by −3.14% when squeezed and by +2.80% when stretched, so d ln m/d ln V is 1.48.", "Its elastic constants didn't settle whether the structure is mechanically stable, and these results are for it with its symmetry kept.", "The remaining notes are on the crystal's structure and ground state.", "In its magnetic order, a distortion strains the crystal by up to 1.4% and shifts atoms by up to 0.02 Å, which is averaged out in the structure that is given."]}, "run_times": {"this_property": ["r²SCAN relaxation in a fixed cell, 6 runs (16 atoms, 300 k-points, spin-polarised): from 59 s (2 steps) to 1.8 min (4 steps) on 16 vCPUs (Intel Xeon), summing to 7.9 min."]}}